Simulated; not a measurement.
{"formula": "AgMg2GaSe4", "space_group": "I-42m", "property": "large polarons", "method": {"name": "r²SCAN+rVV10, by Fröhlich's model and Feynman's solution of it, from the band masses, the Born charges and the vibrations at Γ, with the response to a field in r²SCAN", "program": "dft", "known_error": "In our tests on six simple semiconductors and halides, the electrons' coupling lay within 20% of the value that follows from measurements in five (listed by Devreese, arXiv:cond-mat/0004497) and was half of it in CuCl (whose measured phonon we took from memory), and holes, edges of d or f bands and compounds of Pb, Bi or Po weren't tested."}, "notes": ["Spin–orbit coupling is left out. Where the edge is made of the p, d or f levels of Se, it can change a mass severalfold, and the other values change with the mass.", "Masses are in electron masses, at the polar phonons' energy from each band edge, and α is the Fröhlich coupling. The model leaves out short-range forces, which can trap a carrier whatever its α.", "The remaining notes are on the crystal's structure and ground state.", "r²SCAN+rVV10 puts Cu's and Ag's filled d levels too high, so such a compound's gap is typically 0.6 to 1.1 eV too narrow, and can close."], "values": {"electron_frohlich_coupling": 0.455, "electron_polaron_binding_meV": 16, "electron_polaron_mass_m_e": 0.19, "hole_frohlich_coupling": null, "hole_polaron_binding_meV": null, "hole_polaron_mass_m_e": null, "mean_longitudinal_polar_phonon_meV": 35}, "structure": {"cell": {"a": 5.985, "c": 11.283}, "sites": [["Ag", "2a", 0, 0, 0], ["Mg", "4d", 0, 0.5, 0.25], ["Ga", "2b", 0, 0, 0.5], ["Se", "8i", 0.2322, 0.2322, 0.3769]], "relaxed_in": "r²SCAN+rVV10", "starting_structure": "a calculated one, made by putting other elements into a structure from the Materials Project or the Crystallography Open Database and relaxing it with the learned potential PET-OMat"}, "ground_state": {"method": "r²SCAN+rVV10", "program": "dft", "energy_above_hull_meV_per_atom": 17, "magnetic_order": "none"}, "notes_on_the_results": {"notes": ["ε∞ is 5.54 and ε₀ is 7.94, and 1/ε∞ − 1/ε₀, as a mean over directions, is 0.0546. The longitudinal polar modes that screen most lie between 19 and 40 meV.", "Electrons, at Γ: the conductivity mass is 0.17, and α uses ⟨√m⟩² = 0.17. Summed over the polar modes, α is 0.45, and with a mean phonon of 35 meV the length √(ħ/2mω) is 25.1 Å. The polaron is bound by 15.9 meV, and its mass is 0.19.", "Holes, at Γ: the conductivity mass is 0.70, and α uses ⟨√m⟩² = 0.99. Summed over the polar modes, α is 1.07, and with a mean phonon of 35 meV the length √(ħ/2mω) is 10.5 Å. The polaron is bound by 38.0 meV, and its mass is 0.91. With the band's anisotropy, the coupling is taken to add to the polaron's mass as α = 1.46 would in a round band. By direction and band, the masses run from about 0.27 to 2.0 or more, so one mass stands for them only roughly. None of these numbers for the holes counts as a value, since in r²SCAN+rVV10 another valley, or a flat stretch of the band, lies within 0.05 eV of their edge, and the model leaves that out."]}, "run_times": {"this_property": ["r²SCAN+rVV10 finite-difference Γ-point phonons with their ground state (8 atoms, 75 k-points): 1.8 min on 16 vCPUs (AMD EPYC).", "r²SCAN DFPT permittivity and Born charges with their ground state (8 atoms, 75 k-points, 144-point k-mesh for the field's response in a reduced basis): 5.5 min on 4 vCPUs (AMD EPYC).", "r²SCAN+rVV10 single point with band energies, 4 runs (8 atoms, 75 k-points): from 19 s (bands at 7 k-points) to 46 s (bands at 49 k-points) on 4 vCPUs (Intel Xeon), summing to 1.9 min.", "Together these used 59 vCPU-minutes."]}}